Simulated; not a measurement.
{"formula": "Cu2(AsO4)Cl", "space_group": "P2_1/m", "property": "surface energy and band edges", "of": {"face": "(0 1 1)", "termination": "half a plane of Cu3Cl2, with O at 1.21 Å beneath it as cut"}, "method": {"name": "r²SCAN on a slab, with HSE06 for the band edges that are marked so", "program": "dft"}, "notes": ["The cut leaves half of one plane on each side, and a face that ends in a whole plane can have very different values.", "The cut breaks 12.3 Cu–O (1.93 to 2.39 Å) and 6.2 Cu–Cl (2.38 to 2.82 Å) bonds per nm², for the two new faces together.", "The slab is bare and stoichiometric. A learned potential (PET-OMat) chose its cut and starting positions, from which r²SCAN relaxed it, with its middle held.", "The remaining notes are on the crystal's structure and ground state.", "r²SCAN can choose the wrong magnetic order, or give one to a crystal that really has none."], "caution": "Some of these results are doubtful; see the notes after them.", "values": {"surface_energy_J_per_m2": null, "ionisation_energy_eV": null, "electron_affinity_eV": null}, "structure": {"cell": {"a": 5.259, "b": 6.696, "c": 6.388, "beta": 93.31}, "sites": [["Cu", "2a", 0, 0, 0], ["Cu", "2e", 0.3846, 0.25, 0.2427], ["As", "2e", 0.5369, 0.25, 0.7577], ["O", "2e", 0.3125, 0.25, 0.941], ["O", "2e", 0.3637, 0.25, 0.5335], ["O", "4f", 0.2695, 0.5453, 0.2139], ["Cl", "2e", 0.8484, 0.25, 0.2263]], "relaxed_in": "r²SCAN", "starting_structure": "a calculated one from the Materials Project", "slab": {"atoms": 160, "thickness_A": 23.1, "surface_cell": {"a": 5.26, "b": 18.51, "gamma": 87.7}}}, "ground_state": {"method": "r²SCAN", "program": "dft", "energy_above_hull_meV_per_atom": 34, "magnetic_order": "antiferromagnetic"}, "notes_on_the_results": {"notes": ["The slab, or the cell that it's set against, may not have kept the crystal's state of spins and orbitals, since the slab has under a quarter of that cell's gap. So its figures are unreliable, and none is given as a value.", "The remaining notes are on the crystal's structure and ground state.", "Without a U, the gap in r²SCAN of a compound with moments on an open d shell can be several times too narrow."], "on_the_method": {"known_error": "None applies, since it gives no value."}}, "run_times": {"this_property": ["The learned potential PET-OMat, first guess at the structure, which DFT may not use (32 atoms): 12 s on 4 vCPUs (AMD EPYC).", "The learned potential PET-OMat, screening and relaxations of candidate slabs, 4 runs: from 1.8 min (at most 96 atoms, 1 face) to 12 min (at most 190 atoms, 5 faces) on 16 vCPUs, summing to 26 min.", "r²SCAN relaxation in a fixed cell, 10 runs (spin-polarised, cell with vacuum): from 95 s (64 atoms, 8 k-points, 5 steps) to 28 min (160 atoms, 10 k-points, 11 steps) on 16 vCPUs, summing to 77 min.", "r²SCAN single point, 19 runs (spin-polarised): from 22 s (32 atoms, 105 k-points) to 15 min (96 atoms, 55 k-points, cell with vacuum) on 16 vCPUs (AMD EPYC), summing to 82 min.", "HSE06 single point with band energies (32 atoms, 16 k-points, bands at 4 k-points, spin-polarised): 69 s on 16 vCPUs (AMD EPYC).", "r²SCAN single point with band energies, 5 runs (spin-polarised): from 9 s (32 atoms, 16 k-points, bands at 1 k-point) to 19 min (96 atoms, 55 k-points, bands at 22 k-points, cell with vacuum) on 16 vCPUs (AMD EPYC), summing to 40 min.", "HSE06 single point, 4 runs (spin-polarised, cell with vacuum): from 11 min (64 atoms, 6 k-points) to 17 min (96 atoms, 4 k-points) on 16 vCPUs (AMD EPYC), summing to 54 min.", "Together these used 75 vCPU-hours.", "These runs were for 5 cuts of its faces together."]}}